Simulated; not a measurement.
{"formula": "N2O4", "space_group": "P2_1/c", "property": "effective masses", "method": {"name": "r²SCAN+rVV10 without spin–orbit coupling or phonons, as the bare bands' conductivity masses, averaged over each edge's carriers at 300 K", "program": "The DFT code and BoltzTraP2 26.3.1", "known_error": "We have no test on crystals of molecules or on bands as narrow as its electrons', whose masses depend strongly on the functional, and whose real carriers often hop as small polarons."}, "notes": ["A carrier's mass is the harmonic mean over directions.", "The distance to the next band is the least at one k-point, among the states within 0.1 eV of the edge.", "Coordinates of k are in the reciprocal axes of the conventional cell.", "The remaining notes are on the crystal's structure and ground state.", "In a crystal of molecules, the gap in r²SCAN+rVV10 was typically 35 to 45% narrower than by G₀W₀ in our tests."], "values": {"electron_mass_mₑ": 5.1, "electron_masses_by_direction_mₑ": {"along b": 2.5, "at 13° from a": 8.9, "at 13° from the normal to the ab plane": 15}, "electron_density_of_states_mass_mₑ": 16, "effective_density_of_conduction_states_at_300_K_per_cm3": 1.6e+21, "conduction_bottom_at": "zone-boundary point k = (0, 0.5, 0.5)", "distance_to_the_next_conduction_band_eV": 0.0, "hole_mass_mₑ": 1.5, "hole_masses_by_direction_mₑ": {"at 7° from a": 0.55, "at 7° from the normal to the ab plane": 6.9, "along b": 15}, "hole_density_of_states_mass_mₑ": 3.7, "effective_density_of_valence_states_at_300_K_per_cm3": 1.8e+20, "valence_top_at": "zone-boundary point k = (0.5, 0, 0)", "distance_to_the_next_valence_band_eV": 0.15}, "structure": {"cell": {"a": 5.824, "b": 4.578, "c": 6.292, "beta": 119.32}, "sites": [["N", "4e", 0.1628, 0.0058, 0.0187], ["O", "4e", 0.2031, 0.687, 0.4151], ["O", "4e", 0.2894, 0.2034, 0.142]], "relaxed_in": "r²SCAN+rVV10", "starting_structure": "a calculated one from the Materials Project"}, "ground_state": {"method": "r²SCAN+rVV10", "program": "dft", "energy_above_hull_meV_per_atom": 0, "magnetic_order": "none"}, "notes_on_the_results": {"notes": ["Two bands meet at the conduction bottom, to within 5 meV."]}, "run_times": {"this_property": ["r²SCAN+rVV10 single point with band energies, 5 runs (12 atoms, 64 k-points): from 7 s (bands at 116 k-points) to 8 s (bands at 320 k-points) on 16 vCPUs (AMD EPYC), summing to 38 s.", "BoltzTraP2, band interpolation and Boltzmann transport (12 atoms, 4 bands, 634 irreducible k-points): 11 s on 4 vCPUs (AMD EPYC).", "Together these used 11 vCPU-minutes."]}}